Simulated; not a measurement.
{"formula": "PtSi3As2", "space_group": "P1", "property": "phonon spectrum", "method": {"name": "harmonic phonons by finite displacements in r²SCAN", "program": "The DFT code for the forces and phonopy 4.13 for the dynamical matrices, with our own scripts for the force constants, their interpolation and the sums", "known_error": "In our tests of r²SCAN on insulators without moments, the highest optical frequency at Γ, without any longitudinal shift, was typically 1.3% from the measured one (91 crystals) and the entropy at 298 K 1.2% (62), with nine in ten within about 6 and 4%, but one soft polar mode was 30% too low. Those tests had phonopy's usual interpolation, and not this one, which hasn't been tested against measurement. It's least sure for the softest sound waves, which it can make too stiff or too soft, and so for the displacements, above all in layers, chains or molecules."}, "notes": ["The force constants are from frozen waves at 8 distinct wavevectors, on a superlattice that is at least 9 Å across.", "The LO–TO splitting is from Born charges and ε∞ found by perturbation theory with r²SCAN.", "The optical frequencies at Γ are without the shift of the longitudinal modes.", "On a superlattice under 10 Å across the displacements may be off by 5% or more, since it has few of the long waves on which they rest.", "The sums over the modes are given whether or not the crystal survives to each temperature, and leave out anharmonicity and thermal expansion.", "An instability between the calculated wavevectors could be missed, as could a weak one to a uniform strain.", "The Debye temperature is that of a Debye spectrum with the same mean frequency, and can lie far from the usual one, which rests on the sound waves.", "Wavevectors q are in the reciprocal axes of the conventional cell.", "The values leave out spin–orbit coupling."], "structure": {"cell": {"a": 4.981, "b": 5.672, "c": 8.334, "alpha": 91.86, "beta": 93.25, "gamma": 108.06}, "sites": [["Pt", "1a", 0, 0, 0], ["Pt", "1a", 0.1417, 0.277, 0.428], ["Si", "1a", 0.1945, 0.7468, 0.8361], ["Si", "1a", 0.3239, 0.0518, 0.2341], ["Si", "1a", 0.4845, 0.312, 0.6563], ["Si", "1a", 0.7251, 0.6182, 0.102], ["Si", "1a", 0.8125, 0.2491, 0.1872], ["Si", "1a", 0.8188, 0.9044, 0.5021], ["As", "1a", 0.3373, 0.4081, 0.9124], ["As", "1a", 0.4394, 0.6853, 0.3144], ["As", "1a", 0.6402, 0.9866, 0.7515], ["As", "1a", 0.9402, 0.5613, 0.5942]], "relaxed_in": "r²SCAN", "starting_structure": "a calculated one from the Alexandria database"}, "values": {"has_imaginary_modes": false, "highest_frequency_cm-1": 465, "optical_frequencies_at_gamma_cm-1": [103, 116, 123, 135, 142, 143, 151, 154, 172, 179, 181, 190, 196, 209, 219, 240, 263, 314, 329, 341, 347, 350, 355, 367, 374, 383, 390, 398, 403, 419, 428, 432, 462], "highest_longitudinal_frequency_at_gamma_cm-1": 465, "frequencies_at_zone_boundary_cm-1": {"q = (0, 0, 1/2)": [63, 66, 71, 77, 93, 107, 135, 135, 147, 151, 159, 171, 175, 187, 194, 195, 209, 218, 242, 263, 314, 331, 342, 346, 353, 360, 362, 377, 384, 391, 399, 406, 416, 425, 439, 461], "q = (0, 1/2, 0)": [84, 89, 95, 107, 118, 122, 135, 139, 141, 144, 156, 159, 174, 181, 188, 196, 213, 218, 245, 275, 314, 330, 337, 345, 350, 356, 363, 374, 387, 394, 399, 405, 416, 434, 451, 454], "q = (0, 1/2, 1/2)": [84, 94, 99, 110, 111, 115, 128, 142, 145, 147, 151, 160, 171, 182, 192, 196, 214, 222, 244, 272, 314, 330, 336, 343, 354, 356, 360, 375, 388, 394, 397, 404, 421, 436, 442, 454], "q = (1/2, 0, 1/2)": [87, 94, 98, 102, 112, 116, 124, 126, 139, 144, 152, 160, 173, 188, 189, 201, 206, 212, 235, 271, 307, 337, 343, 347, 356, 361, 365, 379, 391, 394, 399, 408, 421, 430, 433, 454], "q = (1/2, 1/2, 1/2)": [87, 89, 99, 108, 109, 119, 123, 128, 131, 147, 161, 163, 176, 181, 187, 196, 216, 219, 240, 287, 308, 333, 342, 347, 354, 362, 372, 379, 391, 395, 396, 402, 420, 432, 439, 451], "q = (1/2, 0, 0)": [87, 93, 94, 99, 112, 121, 126, 131, 133, 147, 149, 160, 169, 185, 193, 199, 205, 215, 235, 271, 307, 331, 345, 349, 355, 362, 373, 377, 386, 393, 395, 414, 424, 430, 433, 454], "q = (1/2, 1/2, 0)": [88, 92, 98, 100, 115, 120, 124, 130, 138, 145, 152, 169, 172, 179, 187, 199, 215, 221, 238, 287, 309, 333, 341, 346, 357, 359, 371, 381, 390, 394, 399, 403, 419, 433, 439, 447]}, "dispersion_cm-1": {"(ζ, 0, 0)": {"ζ = 0": [0, 0, 0, 103, 116, 123, 135, 142, 143, 152, 154, 172, 179, 181, 191, 196, 209, 219, 243, 265, 314, 330, 341, 347, 350, 356, 368, 374, 383, 389, 399, 406, 419, 429, 432, 462], "ζ = 1/4*": [59, 64, 88, 99, 104, 120, 128, 133, 140, 149, 158, 167, 174, 182, 192, 197, 210, 217, 239, 269, 309, 332, 340, 348, 354, 363, 367, 375, 384, 392, 397, 410, 421, 428, 432, 458], "ζ = 1/2": [87, 93, 94, 99, 112, 121, 126, 131, 133, 147, 149, 160, 169, 185, 193, 199, 205, 215, 235, 271, 307, 331, 345, 349, 355, 362, 373, 377, 386, 393, 395, 414, 424, 430, 433, 454]}, "(0, ζ, 0)": {"ζ = 0": [0, 0, 0, 103, 116, 123, 135, 142, 143, 151, 154, 172, 179, 181, 190, 196, 209, 219, 241, 264, 314, 330, 341, 347, 352, 356, 367, 374, 384, 389, 398, 403, 419, 428, 436, 464], "ζ = 1/4*": [51, 56, 86, 106, 113, 123, 131, 139, 144, 147, 156, 165, 177, 181, 189, 197, 214, 216, 243, 269, 314, 330, 339, 345, 352, 356, 366, 373, 388, 390, 399, 404, 418, 431, 440, 461], "ζ = 1/2": [84, 89, 95, 107, 118, 122, 135, 139, 141, 144, 156, 159, 174, 181, 188, 196, 213, 218, 245, 275, 314, 330, 337, 345, 350, 356, 363, 374, 387, 394, 399, 405, 416, 434, 451, 454]}, "(0, 0, ζ)": {"ζ = 0": [0, 0, 0, 103, 116, 123, 136, 142, 143, 151, 154, 172, 179, 181, 190, 196, 209, 219, 240, 263, 314, 331, 341, 348, 351, 359, 367, 374, 383, 390, 399, 405, 419, 428, 432, 462], "ζ = 1/4*": [34, 39, 55, 89, 103, 124, 132, 143, 145, 151, 155, 171, 175, 186, 192, 195, 209, 219, 241, 263, 314, 331, 342, 346, 353, 359, 364, 376, 383, 390, 399, 405, 417, 426, 436, 462], "ζ = 1/2": [63, 66, 71, 77, 93, 107, 135, 135, 147, 151, 159, 171, 175, 187, 194, 195, 209, 218, 242, 263, 314, 331, 342, 346, 353, 360, 362, 377, 384, 391, 399, 406, 416, 425, 439, 461]}}, "density_of_states": {"bin_width_cm-1": 25, "percent_of_modes": [0, 0, 2, 7, 9, 10, 8, 9, 6, 3, 2, 1, 3, 8, 9, 10, 6, 6, 3]}, "mean_frequency_cm-1": 257, "mean_frequency_by_element_cm-1": {"Pt": 133, "Si": 337, "As": 199}, "debye_temperature_of_the_mean_frequency_K": 493, "widest_gap_cm-1": 19, "branch_groups": [{"branches": 18, "range_cm-1": [0, 222], "kinetic_energy_percent": {"As": 53, "Pt": 31, "Si": 15}}, {"branches": 1, "range_cm-1": [235, 245], "kinetic_energy_percent": {"Si": 64, "As": 29}}, {"branches": 1, "range_cm-1": [263, 287], "kinetic_energy_percent": {"Si": 83, "As": 12}}, {"branches": 1, "range_cm-1": [306, 314], "kinetic_energy_percent": {"Si": 94}}, {"branches": 15, "range_cm-1": [329, 465], "kinetic_energy_percent": {"Si": 86, "As": 13}}], "zero_point_energy_meV_per_atom": 47.8, "vibrational_free_energy_meV_per_atom": {"50 K": 48, "100 K": 45, "200 K": 33, "298 K": 12, "600 K": -93, "1000 K": -291}, "vibrational_entropy_J_per_K_mol_atoms": {"50 K": 1.6, "100 K": 6.6, "200 K": 16.8, "298 K": 24.8, "600 K": 40.9, "1000 K": 53.4}, "isochoric_heat_capacity_J_per_K_mol_atoms": {"50 K": 4.0, "100 K": 10.7, "200 K": 18.5, "298 K": 21.6, "600 K": 24.0, "1000 K": 24.6}, "isochoric_specific_heat_at_298_K_J_per_g_K": 0.301, "mean_on_site_force_constant_N_per_m": {"Pt": 247, "Si": 203, "As": 210}, "rms_displacement_along_one_axis_at_298_K_Å": {"Pt": 0.059, "Si": 0.07, "As": 0.067}, "rms_displacement_along_one_axis_at_0_K_Å": {"Pt": 0.028, "Si": 0.046, "As": 0.037}, "rms_displacement_by_axis_at_298_K_Å": {"Pt": {"a": 0.059, "b": 0.059, "c": 0.059}, "Si": {"a": 0.071, "b": 0.069, "c": 0.071}, "As": {"a": 0.069, "b": 0.065, "c": 0.068}}}, "ground_state": {"method": "r²SCAN", "program": "dft", "energy_above_hull_meV_per_atom": 0, "magnetic_order": "none"}, "notes_on_the_results": {"notes": ["For the interpolation, each force constant, apart from the dipoles' part, which is summed by Ewald's method, is shared among its pair's periodic images, with weights that fall as the seventh power of their distance, and the shares are then adjusted to meet Born and Huang's conditions of rotational invariance and zero stress. That leaves the modes at the superlattice's own wavevectors as they were calculated.", "The zone's boundary is listed only where a wave doubles the cell. The softest mode there has 54% of its kinetic energy on Pt, 28% on As and 18% on Si. Pt moves furthest.", "The dispersion's lines are in the reciprocal axes of the conventional cell, and run from Γ up to the wave that doubles the primitive cell. A point with * is interpolated, which is least sure for the lowest branches, and can make a real mode imaginary, or an imaginary one real. At ζ = 0 the longitudinal modes have their shift for that direction. On a superlattice under 10 Å across, a low mode with * can be off by half or more, as one was in our test of HfVGe.", "The remaining notes are on the crystal's structure and ground state.", "At its size, the gap in r²SCAN is typically 20 to 40% too narrow, by our tests, and can be under half the real one."]}, "run_times": {"this_property": ["r²SCAN single point, 325 runs: from 13 s (12 atoms, 320 k-points) to 3.0 min (24 atoms, 160 k-points) on 16 vCPUs, summing to 5.4 h.", "r²SCAN DFPT permittivity and Born charges with their ground state (12 atoms, 120 k-points, further k-points of its own for the field's response): 2.5 min on 16 vCPUs (AMD EPYC).", "phonopy, phonon spectrum and thermal properties from given force constants (12 atoms): 6 s on 4 vCPUs (AMD EPYC).", "phonopy, phonon spectrum and thermal properties from given force constants (12 atoms): 37 s on 1 vCPU (Intel Xeon).", "phonopy, phonon density of states from given force constants (12 atoms): 14 s on 1 vCPU (Intel Xeon).", "phonopy, phonon dispersion from given force constants (12 atoms): 1 s on 1 vCPU (Intel Xeon).", "Together these used 88 vCPU-hours."]}}